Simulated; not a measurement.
{"formula": "Mn2Fe3", "space_group": "P4/mmm", "property": "magnetocrystalline anisotropy and orbital moments", "method": {"name": "r²SCAN with spin–orbit coupling, in the projected form, by second variation, summed by tetrahedra", "program": "dft", "known_error": "On 20 ferromagnetic metals in our tests, given their measured structures and orders, it had the measured easy direction for 16 and the anisotropy constant within a factor of two for 10, but another order can reverse its sign. r²SCAN has no unique form for spins that can tilt. On 60 random magnets with small cells, in the DFT code but with smearing, older PAW data and coarser k-meshes, the spin–orbit part in its multicollinear form, which we trust less, differed from the projected form's by a median of 21%, and had the other sign for 6. In the projected form, second variation came within 10% of self-consistent runs for 56 of the 58 of those that had both."}, "notes": ["The anisotropy is for 0 K, and includes the dipolar energy. We haven't tested the orbital moments against measurements.", "The remaining notes are on the crystal's structure and ground state.", "r²SCAN puts the magnetic metals Cr, Fe and Co too low in energy beside many of their compounds, so one that has been made can seem unstable, most of all where that element is among its competing phases.", "r²SCAN can give a metal moments that are too large, or that the real one lacks, and can choose the wrong order.", "r²SCAN's large moments on Mn made several metals' volumes over 5% too large in our tests."], "caution": "The crystal's structure or ground state is in some doubt; see the notes after the results.", "values": {"anisotropy_constant_MJ_per_m3": -2.1, "anisotropy_energy_meV_per_magnetic_atom": -0.17, "easy_plane_at_right_angles_to": "c", "direction_is_clear_of_the_k_point_error": true, "field_that_turns_it_out_of_the_plane_T": 11, "spin_magnetisation_T": 0.47, "orbital_moments_μB": {"spins along c": {"Mn1": 0.003, "Mn2": 0.004, "Fe1": 0.051, "Fe2": 0.051, "Fe3": 0.055, "Fe4": 0.049}, "spins along a": {"Mn1": 0.006, "Mn2": 0.007, "Fe1": 0.052, "Fe2": 0.048, "Fe3": 0.046, "Fe4": 0.048}}}, "structure": {"cell": {"a": 2.697, "c": 17.594}, "sites": [["Mn", "2g", 0, 0, 0.1906], ["Mn", "2g", 0, 0, 0.3963], ["Fe", "1a", 0, 0, 0], ["Fe", "1d", 0.5, 0.5, 0.5], ["Fe", "2h", 0.5, 0.5, 0.0896], ["Fe", "2h", 0.5, 0.5, 0.2927]], "relaxed_in": "r²SCAN", "starting_structure": "a guess, made by putting other elements into another crystal's structure, and relaxing or resizing it with learned potentials"}, "ground_state": {"method": "r²SCAN", "program": "dft", "energy_above_hull_meV_per_atom": 123, "magnetic_order": "ferrimagnetic"}, "notes_on_the_results": {"notes": ["In the calculated order, spins are parallel out to 2.47 Å, and opposed in half of the Fe3–Mn1 pairs at 2.61 Å and in half of the Fe4–Mn1 pairs at 2.62 Å. An element's sites are numbered as they come in the structure. The real crystal's pattern can be another.", "Spin–orbit coupling is added to the collinear state by second variation. In r²SCAN the spin moments within atomic spheres are Mn1 3.31 and −3.48; Mn2 ±3.53; Fe1 2.75; Fe2 2.96; Fe3 2.84; Fe4 −2.95 μB. The magnetic atoms are taken to be those of Mn1, Mn2, Fe1, Fe2, Fe3 and Fe4.", "The spins lie in the plane at right angles to c. Along c they cost 0.168 meV per magnetic atom more, so K = −2.10 MJ/m³, to within about 0.02 from the k-points and how they are summed.", "In meV per magnetic atom, the energy along a less that along c is made of +0.020 from spin–orbit coupling in second variation with smearing, −0.004 from removing the smearing and −0.184 from the dipolar fields between the atoms (without a sample's shape). Half the change in each element's spin–orbit energy is Mn −0.004, Fe +0.024. That splits what two elements cause together equally between them, and would add up to the first part if second order were exact.", "Orbital moments are means over a site's atoms, projected on orthogonalised (Löwdin) atomic orbitals, in second variation, and positive where parallel to the atom's spin.", "As a magnet it has no easy axis, and so no magnetic hardness.", "The dipolar part is summed over the spin density of the run without spin–orbit coupling. It leaves out each atom's field on itself, taking an atom to be all the points that lie nearest to it. With touching spheres as the atoms, it would be −0.183 meV per magnetic atom, in place of −0.184.", "In its projected form, r²SCAN sees the spin density only along the direction that is being tested, so a tilt of the spins away from that direction has no exchange field.", "The finest k-mesh has 3,200 points. The directions' energies are summed on it by tetrahedra, which have no smearing but converge more slowly with the k-mesh. The density, the spin and orbital moments and the elements' shares have a Gaussian smearing of 0.1 eV. The PAW data and the cutoff, of 561 eV, are the defaults of the DFT code.", "The remaining notes are on the crystal's structure and ground state.", "A non-collinear magnetic order, of which none was calculated, is likely to be lower.", "In its magnetic order, a distortion shifts atoms by up to 0.04 Å, which is averaged out in the structure that is given."]}, "run_times": {"this_property": ["r²SCAN single point (10 atoms, 400 k-points, spin-polarised): 97 s on 4 vCPUs (Intel Xeon).", "NumPy and SciPy, dipolar sum over the spin density: 11 s on 4 vCPUs (Intel Xeon).", "r²SCAN single point with force-theorem magnetic anisotropy, continued from the converged state (10 atoms, 400 k-points, 3,200-point k-mesh for the non-self-consistent bands, spin-polarised): 14 min on 4 vCPUs (Intel Xeon).", "Together these used 61 vCPU-minutes."]}}